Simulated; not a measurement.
{"formula": "BaZr(PO4)2", "space_group": "P-3", "property": "elastic stiffness", "method": {"name": "r²SCAN, from the stresses under strains of about 1% with the atoms relaxed, at 0 K", "program": "dft", "known_error": "In our tests of r²SCAN on semiconductors and insulators without moments, the bulk modulus was typically 6% from the measured one (167 crystals), and the shear modulus 4%, mostly too high (57)."}, "notes": ["The constants are the independent ones, in Voigt's notation, with x along a and y in the plane of a and b.", "The first three moduli are a polycrystal's, as Hill's means of Reuss's and Voigt's bounds, and they give the sound speeds and the Debye temperature. The hydrostatic bulk modulus is a single crystal's, in the limit of zero pressure. The minimum conductivity is Cahill's estimate of what vibrations alone would carry in the same solid fully disordered, at high temperature, and isn't the crystal's.", "An elastically stable crystal can still have unstable vibrations.", "The remaining notes are on the crystal's structure and ground state.", "The gap in r²SCAN is typically 20 to 30% too narrow, by our tests."], "structure": {"cell": {"a": 5.143, "c": 7.669}, "sites": [["Ba", "1a", 0, 0, 0], ["Zr", "1b", 0, 0, 0.5], ["P", "2d", "1/3", "2/3", 0.2605], ["O", "2d", "1/3", "2/3", 0.064], ["O", "6g", 0.1028, 0.3532, 0.3313]], "relaxed_in": "r²SCAN", "starting_structure": "a calculated one from the Alexandria database"}, "values": {"bulk_modulus_GPa": 36.3, "shear_modulus_GPa": 33.7, "young_modulus_GPa": 77.3, "poisson_ratio": 0.15, "elastically_stable": true, "elastic_constants_GPa": {"C11": 79.2, "C12": -9.0, "C13": 30.4, "C33": 79.9, "C44": 38.3, "C14": 7.5, "C15": -2.2}, "density_g_per_cm3": 3.96, "hydrostatic_bulk_modulus_GPa": 34.7, "bulk_modulus_bounds_GPa": [34.7, 38.0], "shear_modulus_bounds_GPa": [30.9, 36.6], "universal_anisotropy_index": 1.0, "bulk_over_shear_modulus": 1.08, "young_moduli_along_x_y_z_GPa": [60.6, 60.6, 53.6], "linear_compressibilities_along_x_y_z_per_TPa": [13.2, 13.2, 2.5], "longitudinal_sound_speed_km_per_s": 4.53, "transverse_sound_speed_km_per_s": 2.92, "mean_sound_speed_km_per_s": 3.21, "debye_temperature_K": 390, "minimum_lattice_thermal_conductivity_W_per_m_K": 0.96}, "ground_state": {"method": "r²SCAN", "program": "dft", "energy_above_hull_meV_per_atom": 0, "magnetic_order": "none"}, "run_times": {"this_property": ["r²SCAN relaxation in a fixed cell for the elastic constants, 5 runs (12 atoms, 150 k-points): from 4 s (2 steps) to 28 s (6 steps) on 16 vCPUs, summing to 90 s."]}}